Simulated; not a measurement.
{"formula": "BaSrCu2S2F2", "space_group": "P4mm", "property": "piezoelectric response", "method": {"name": "r²SCAN, from the Berry phases and stresses of strained cells, the Born charges and the vibrations at Γ, at 0 K", "program": "dft", "known_error": "In our tests of r²SCAN on three crystals like wurtzite, d₃₃ was 2 to 20% from the measured one, and a soft crystal's coefficients, or those whose electrons' and atoms' parts largely cancel, can be much further off."}, "notes": ["The coefficients are the independent ones of one domain, in Voigt's notation, with x along a and y in the plane of a and b. e is for a held strain, and d for a free crystal. Both change sign in the inverted crystal.", "The remaining notes are on the crystal's structure and ground state.", "r²SCAN puts Cu's and Ag's filled d levels too high, so such a compound's gap is typically 0.6 to 1.1 eV too narrow, and can close."], "values": {"largest_longitudinal_e_C_per_m2": 0.21, "largest_longitudinal_d_pC_per_N": 2.0, "largest_shear_d_pC_per_N": 4.1, "size_of_hydrostatic_d_pC_per_N": 2.0, "largest_longitudinal_g_mV_m_per_N": 17.1, "largest_thickness_coupling_k2_percent": 0.3, "largest_shear_thickness_coupling_k2_percent": 0.5, "largest_clamped_film_e31f_C_per_m2": 0.18, "largest_harvesting_figure_GPa": 0.32, "e_C_per_m2": {"e15": -0.16, "e31": -0.2, "e33": -0.04}, "d_pC_per_N": {"d15": -4.1, "d31": -1.7, "d33": 1.4}, "elastic_constants_GPa": {"C11": 127, "C12": 33.7, "C13": 52.7, "C33": 99.8, "C44": 39.3, "C66": 22.8}}, "structure": {"cell": {"a": 4.012, "c": 8.879}, "sites": [["Ba", "1a", 0, 0, 0], ["Sr", "1b", 0.5, 0.5, 0.3485], ["Cu", "2c", 0.5, 0, 0.6664], ["S", "1a", 0, 0, 0.5169], ["S", "1b", 0.5, 0.5, 0.8195], ["F", "2c", 0.5, 0, 0.1887]], "relaxed_in": "r²SCAN", "starting_structure": "a calculated one from the Open Quantum Materials Database"}, "ground_state": {"method": "r²SCAN", "program": "dft", "energy_above_hull_meV_per_atom": 8, "magnetic_order": "none"}, "notes_on_the_results": {"notes": ["The longitudinal e is largest in size along any direction 53° from c, at −0.21 C/m². Of that, 0.00 comes from the electrons with the atoms held, and −0.21 from the atoms' shifts, to which the vibration at 152 cm⁻¹ (85% S, by kinetic energy) gives −0.12.", "A plate's most nearly longitudinal thickness vibration has a coupling k² of up to 0.3%, with the plate's normal along (x, y, z) = (0.57, 0.57, 0.60). Along it, the static permittivity with the cell held is 13.0, and the stiffness against stretching is 116 GPa. A shear thickness vibration's k² is up to 0.5%, with the normal along any direction normal to c. Its motion is along (x, y, z) = (0.00, 0.00, 1.00) if the normal lies along x, with an e of 0.16 C/m² in size and a stiffness at zero field of 39.3 GPa. The static permittivity along that normal is 13.7.", "In a film that its substrate holds in the plane, the transverse coefficient e₃₁,f, which is the charge on its faces for a stretch in the plane, is up to 0.18 C/m² in size, with the film's normal along c. With that normal, e₃₁,f is −0.18 C/m² for any stretch in the plane. Of the −0.18, +0.03 comes from the electrons with the atoms held, and −0.21 from the atoms' shifts, to which the vibration at 159 cm⁻¹ (68% S and 16% Cu, by kinetic energy) gives −0.19. The harvesting figure e₃₁,f²/ε is up to 0.32 GPa, with the normal along c, where the film's relative permittivity is 11.6.", "In size, the largest longitudinal d is 2.0 pC/N, along any direction 59° from c. The largest voltage coefficient g of a plate with electrodes on its faces, which is d over the free crystal's permittivity, both along its normal, is 17.1 mV m/N, along any direction 58° from c. The largest shear coefficient of any cut is 4.1 pC/N in size, with the field along any direction normal to c, and the shear in a plane that contains the field. The hydrostatic coefficient, which is the polarisation that an equal pressure on all sides gives, is 2.0 pC/N in size. For a field along the polar axis, in whichever sense gives the larger result, the least of the three principal strain coefficients is −1.4 pC/N."]}, "run_times": {"this_property": ["r²SCAN DFPT Γ-point phonons, permittivity and Born charges with their ground state (8 atoms, 100 k-points, further k-points of its own for the field's response): 37 s on 16 vCPUs (Intel Xeon).", "r²SCAN single point with Berry-phase polarisation, 5 runs (8 atoms, 108 k-points): 11 to 16 s each on 4 vCPUs, summing to 72 s.", "Together these used 15 vCPU-minutes."]}}